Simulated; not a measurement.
{"series": "Ir adatoms on faces of Ag", "what_changes": "the face", "about": "These values are gathered from the members' own records, and the series may have further members that aren't given here. A pair of members is compared in the methods that have both. The methods disagree on it if two put it in opposite orders, each by more than any stated margin, and it's otherwise too close to tell if one is within that margin. Signs are counted likewise. A percentage is null where the mean size is within the margin. Agreement between methods doesn't show that they're right.", "quantities": [{"quantity": "barrier for hopping, in the easiest direction, in eV", "methods_and_checks": ["Plane-wave PAW in the DFT code. Sites and paths were searched on a learned potential that was corrected to each member's first method, and were converged in every semilocal one, while any hybrid's values are single points. A barrier for hopping is the highest saddle on the lowest route that was found from the adatom's lowest site to a copy of it, less that site's energy. On flat faces, mostly of metals, r²SCAN+rVV10's barriers have a median error of 26% against 87 measurements, which misses our mark of 20%."], "members": [{"member": "Ag(100)", "note": "Its own record lists a doubt.", "r²SCAN+rVV10": 1.077, "PBEsol": 1.338, "RPBE": 1.107}, {"member": "Ag(111)", "r²SCAN+rVV10": 0.035, "PBEsol": 0.009, "RPBE": 0.005}], "agreement": {"margin": 0.02, "all methods": {"on_each_member's_sign": {"agree": 1, "disagree": 0, "too_close_to_tell": 1}, "on_each_pair's_order": {"agree": 1, "disagree": 0}}, "PBEsol against r²SCAN+rVV10": {"on_each_member's_sign": {"agree": 1, "disagree": 0, "too_close_to_tell": 1}, "on_each_pair's_order": {"agree": 1, "disagree": 0}, "mean_difference": 0.118, "mean_absolute_difference_as_percent_of_the_mean_size": 25.8, "mean_absolute_difference_in_changes_between_members_as_percent_of_their_mean_size": 27.5}, "RPBE against r²SCAN+rVV10": {"on_each_member's_sign": {"agree": 1, "disagree": 0, "too_close_to_tell": 1}, "on_each_pair's_order": {"agree": 1, "disagree": 0}, "mean_difference": 0.0, "mean_absolute_difference_as_percent_of_the_mean_size": 5.4, "mean_absolute_difference_in_changes_between_members_as_percent_of_their_mean_size": 5.8}}}, {"quantity": "barrier for exchange with a surface atom, in eV", "methods_and_checks": ["Plane-wave PAW in the DFT code. Sites and paths were searched on a learned potential that was corrected to each member's first method, and were converged in every semilocal one, while any hybrid's values are single points. In an exchange the adatom takes a surface atom's place, and that atom becomes the adatom. On flat faces, mostly of metals, r²SCAN+rVV10's barriers have a median error of 26% against 87 measurements, which misses our mark of 20%."], "members": [{"member": "Ag(100)", "note": "Its own record lists a doubt.", "r²SCAN+rVV10": 0.388, "PBEsol": 0.425, "RPBE": 0.292}, {"member": "Ag(110)", "note": "Its own record lists a doubt, and the adatom is only metastable on the surface. A rearranged structure has an adsorption energy of -5.12 eV in r²SCAN+rVV10.", "r²SCAN+rVV10": 0.22, "PBEsol": 0.258, "RPBE": 0.172}], "agreement": {"margin": 0.02, "all methods": {"on_each_member's_sign": {"agree": 2, "disagree": 0}, "on_each_pair's_order": {"agree": 1, "disagree": 0}}, "PBEsol against r²SCAN+rVV10": {"on_each_member's_sign": {"agree": 2, "disagree": 0}, "on_each_pair's_order": {"agree": 1, "disagree": 0}, "mean_difference": 0.0375, "mean_absolute_difference_as_percent_of_the_mean_size": 12.3, "mean_absolute_difference_in_changes_between_members_as_percent_of_their_mean_size": 0.6}, "RPBE against r²SCAN+rVV10": {"on_each_member's_sign": {"agree": 2, "disagree": 0}, "on_each_pair's_order": {"agree": 1, "disagree": 0}, "mean_difference": -0.072, "mean_absolute_difference_as_percent_of_the_mean_size": 23.7, "mean_absolute_difference_in_changes_between_members_as_percent_of_their_mean_size": 28.6}}}, {"quantity": "adsorption energy, in eV", "methods_and_checks": ["Plane-wave PAW in the DFT code. Sites and paths were searched on a learned potential that was corrected to each member's first method, and were converged in every semilocal one, while any hybrid's values are single points. An adsorption energy is from the clean slab and the free atom, and is negative where the atom binds. Against 26 measured adsorption energies of metal atoms, nearly all on metals, r²SCAN+rVV10's median error is 26% (0.53 eV; always guessing the measured median gives 15%), and it binds too strongly in 21. That misses our mark of 10%."], "members": [{"member": "Ag(100)", "note": "Its own record lists a doubt.", "r²SCAN+rVV10": -3.915, "PBEsol": -4.683, "RPBE": -3.267}, {"member": "Ag(110)", "note": "Its own record lists a doubt, and the adatom is only metastable on the surface. A rearranged structure has an adsorption energy of -5.12 eV in r²SCAN+rVV10.", "r²SCAN+rVV10": -4.433, "PBEsol": -5.209, "RPBE": -3.62}, {"member": "Ag(111)", "r²SCAN+rVV10": -3.283, "PBEsol": -3.865, "RPBE": -2.596}], "agreement": {"margin": 0.02, "all methods": {"on_each_member's_sign": {"agree": 3, "disagree": 0}, "on_each_pair's_order": {"agree": 3, "disagree": 0}}, "PBEsol against r²SCAN+rVV10": {"on_each_member's_sign": {"agree": 3, "disagree": 0}, "on_each_pair's_order": {"agree": 3, "disagree": 0}, "mean_difference": -0.709, "mean_absolute_difference_as_percent_of_the_mean_size": 18.3, "mean_absolute_difference_in_changes_between_members_as_percent_of_their_mean_size": 16.9}, "RPBE against r²SCAN+rVV10": {"on_each_member's_sign": {"agree": 3, "disagree": 0}, "on_each_pair's_order": {"agree": 3, "disagree": 0}, "mean_difference": 0.716, "mean_absolute_difference_as_percent_of_the_mean_size": 18.5, "mean_absolute_difference_in_changes_between_members_as_percent_of_their_mean_size": 14.3}}}]}